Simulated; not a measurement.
{"step": "AlCl* + H* → Al* + HCl*", "face": "Mo(321)", "about": "Part of a network of reactions for the thermal atomic layer deposition of Mo on itself. The slab was cut from the crystal at rev-vdW-DF2's lattice (a = 3.149 Å), and is 8.2 Å thick, with its lowest 45% of atoms held. It has narrow (110) terraces, between close-packed steps. In rev-vdW-DF2's tests of this slab with Cl, CO and an adatom, a finer k-mesh than the energies' moved an energy of adsorption by up to 0.02 eV (0.9%), a wider cell (where the site was the same) by 0.010 eV (0.5%), and more held layers by 0.007 eV (0.4%), where the percentages are of those energies' mean size.", "method": "Plane-wave PAW DFT in our DFT code. rev-vdW-DF2 made the structures and vibrations, from starts that learned potentials proposed, and r²SCAN+rVV10, optB88-vdW and RPBE are single points on those structures. optB88-vdW is close kin to rev-vdW-DF2, so their agreement shows little, and RPBE has no dispersion, so it binds large fragments too weakly. A star marks what is adsorbed. Each fragment is alone in its cell on a clean face, where a film that grows is crowded and rough. Energies are electronic, with no zero-point energy unless they say so. The slab is Mo66, with its lowest 30 atoms held, in a cell of 1.11 nm² by 27.5 Å, with a dipole correction. Its k-mesh is 2×2 shifted for structures and 3×3 for energies, which are extrapolated from a Gaussian smearing of 0.2 eV. Each energy had a search for lower electronic states. rev-vdW-DF2's also tested for a magnet, and the other methods have spin only where it found one. Wavenumbers are with the slab held still, so by the reduced mass the stretch of a bond to one of its atoms is too low, by up to about half where that atom is much the lighter. Reactants and products are each at their lowest found, and apart, from runs that aren't among those timed here. Atoms count as bonded within 1.22 times the sum of their covalent radii plus 0.1 Å, and hollows of different stacking aren't told apart.", "search": "The learned potential PET-MAD began 36 scans and 80 guesses with the bonds half made, and refined the lowest. Another learned potential climbed from 32 copies of the lowest tops. DFT tried 2 of the lowest paths, and a lower one may exist. Moves between sites and conformers are taken to be faster than the step. One calculator jumped between all these structures, which is the likely cause of any warning on its trajectory's energy.", "known_errors": ["Against 15 barriers of small molecules on Ru, Rh, Ir and NiAl, derived from measurements (three are those of functionals that match molecular beams, one of them RPBE), the mean absolute error was 0.41 eV (46% of the mean size) in rev-vdW-DF2, 0.50 (55%) in r²SCAN+rVV10, 0.35 (39%) in optB88-vdW and 0.16 (18%) in RPBE. On average rev-vdW-DF2 put the 7 from the gas 0.56 eV (77%) too low, the 5 splittings on the surface 0.29 eV (31%) too low and the 3 recombinations 0.28 eV (22%) too high. In rev-vdW-DF2, 29 differences between them of over 0.2 eV (0.87 on average) were 58% off, and 86% had the right sign. So rev-vdW-DF2 missed our pass mark (0.2 eV and 25%, with differences under 50% off and 85% right in sign). RPBE met it. Trends between faces are barely tested. No measured case had a halogen, a precursor or a large ligand, or was on Mo or a silicide.", "In all 26 whole reactions that were checked against tabulated enthalpies (of metal halides, carbonyls and RuO₄), all four methods put the way from the gaseous precursor to the film too far uphill, by a mean 1.6 to 1.9 eV a molecule (47% to 57% of the mean size). Their spread doesn't show this error, and how it's shared among the steps is unknown.", "A random 162 steps were searched again on PET-MAD alone, about three times as hard and from another seed. In rev-vdW-DF2 its top was over 0.1 eV lower (about 14% of a typical barrier) in 24, and that much higher in 11. Only 10 of the lower ones were converged saddles that lead to the products, and those were at most 0.5 eV lower.", "As a test of the program alone, VASP made r²SCAN+rVV10 single points on the same structures for 1099 steps of smaller fragments without spin. Its barriers differed from our DFT code's by a mean 0.004 eV (0.6% of their mean size), and by at most 0.03."], "outcome": "On the lowest proposed path DFT found no saddle, and its products relaxed straight back to the reactants. The path may rise further, so the barrier is a lower bound for it. The top is no stationary point: DFT relaxed it with its reacting coordinates held where PET-MAD's path was highest, and with springs on any other bond within the adsorbate that was about to part.", "top_above_the_reactants_eV": {"rev-vdW-DF2": 1.96, "r²SCAN+rVV10": 2.09, "optB88-vdW": 2.04, "RPBE": 2.06, "range": "0.13 eV, 6% of their mean size (0.13 eV without RPBE)"}, "reaction_energy_eV": {"rev-vdW-DF2": 2.3, "r²SCAN+rVV10": 2.51, "optB88-vdW": 2.33, "RPBE": 2.27, "range": "0.24 eV, 10% of their mean size (0.21 eV without RPBE)", "signs": "agree"}, "rates": {"about": "By transition-state theory, at kT/h over the highest in free energy of the top and the two sides, with no tunnelling, diffusion or count of equivalent paths. Where two fragments meet, a constant is per site, and is to be multiplied by both coverages. The adsorbate's atoms vibrate harmonically on a rigid slab, with imaginary modes and those under 50 cm⁻¹ raised to that, which understates the entropy of what is loosely bound.", "°C": [200, 300, 400], "forward": {"rev-vdW-DF2_zero_point_change_to_the_top_eV": -0.09, "rev-vdW-DF2_prefactor_over_the_top_at_300_°C_per_s": "4.2e+13", "log10_rate_constant_per_s": {"rev-vdW-DF2": [-10.8, -6.4, -3.3], "r²SCAN+rVV10": [-13.0, -8.2, -4.8], "optB88-vdW": [-11.1, -6.6, -3.4], "RPBE": [-10.5, -6.1, -3.0], "range": [2.5, 2.1, 1.8], "range_without_RPBE": [2.2, 1.8, 1.5]}}, "backward": "In every method its free energy only falls, so it's at the theory's ceiling of kT/h, about 1e13 per s."}, "in_rev-vdW-DF2": {"apart": {"AlCl*": "Al to 6 Mo; Cl to 2 Mo", "H*": "H to 2 Mo", "Al*": "Al to 6 Mo", "HCl*": "Cl to 2 Mo"}, "along_the_path": {"before": {"eV_against_the_top_on_the_structures_mesh": -1.86, "parting_Al1–Cl2_Å": 2.43, "forming_Cl2–H3_Å": 3.21, "bonded": "Al to 6 Mo; Cl to 2 Mo; H to 3 Mo"}, "top": {"eV_against_the_top_on_the_structures_mesh": 0.0, "parting_Al1–Cl2_Å": 4.19, "forming_Cl2–H3_Å": 1.47, "bonded": "Al to 6 Mo; Cl to 3 Mo; H to 2 Mo"}}, "at_the_top": {"bonds_to_the_slab_Å": {"Al1–Mo(s)": [2.61, 2.63, 2.74, 2.89, 3.06, 3.16], "Cl2–Mo(s)": [2.63, 2.7, 2.84], "H3–Mo(s)": [2.06, 2.17]}, "own_bonds_Å": {"Cl2–H3": 1.47}, "bader_charge_e": -0.11, "bader_charges_e": {"Al1": 0.44, "Cl2": -0.48, "H3": -0.07}, "work_function_eV": {"clean": 4.45, "with_it": 4.43}, "d_band_centre_of_the_bonded_atoms_when_clean_eV": -0.2, "largest_move_of_a_slab_atom_Å": 0.12, "wavenumbers_cm-1": "348i 76i 44i 141 188 230 270 409 1092", "structure_Å": "Al1 0.00 0.00 0.82; Cl2 -3.29 -2.39 1.82; H3 -2.82 -3.40 0.86; Mo(s) 0.98 -1.58 -1.39; Mo(s) -1.08 0.29 -1.54; Mo(s) -0.08 2.67 -0.69; Mo(s) 1.95 0.86 -0.73; Mo(s) -1.06 -2.41 0.07; Mo(s) -3.04 -0.44 0.07; Mo(s) -4.05 -2.90 -0.72"}}, "notes": ["In rev-vdW-DF2, r²SCAN+rVV10, optB88-vdW, RPBE the top lies below the reactants or the products, so the barrier is only the rise to the higher of those."], "run_times": ["a search for a fragment's poses with the learned potential PET-MAD (68 atoms): 107 s on 16 vCPUs (Intel Xeon).", "a search for a step's saddles with the learned potential PET-MAD (69 atoms): 1,812 s on 16 vCPUs (Intel Xeon).", "rev-vdW-DF2 search for a saddle and its ends in our DFT code, with the learned potential PET-MAD choosing the steps (69 atoms): 2,508 s on 16 vCPUs (Intel Xeon).", "rev-vdW-DF2 relaxation of a slab in our DFT code (66 atoms): 29 s on 16 vCPUs (AMD EPYC).", "rev-vdW-DF2 single point on a slab in our DFT code, with a search for lower electronic states, 3 runs (66 to 69 atoms): 27 to 326 s each on 16 vCPUs (AMD EPYC).", "r²SCAN+rVV10 single point on a slab in our DFT code, with a search for lower electronic states, 2 runs (66 to 69 atoms): 162 to 185 s each on 16 vCPUs (AMD EPYC).", "optB88-vdW single point on a slab in our DFT code, with a search for lower electronic states, 2 runs (66 to 69 atoms): 40 to 61 s each on 16 vCPUs (AMD EPYC).", "RPBE single point on a slab in our DFT code, with a search for lower electronic states, 2 runs (66 to 69 atoms): 35 to 42 s each on 16 vCPUs (AMD EPYC).", "searches for saddles and their ends with a learned potential, and not DFT (69 atoms): 103 s on one shared H100.", "rev-vdW-DF2 force constants of an adsorbate by finite differences in our DFT code (69 atoms): 348 s on 16 vCPUs (AMD EPYC)."]}